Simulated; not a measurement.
{"formula": "Ti5IrPd4", "space_group": "P4/mmm", "property": "relaxed structure and formation energy", "method": {"name": "r²SCAN", "program": "dft", "known_error": "On alloys and other crystals with few anions or none in our tests, it missed measured formation enthalpies by 0.05 eV per atom and volumes by 1.5% on average. Its competing phases and elements may have used any of our builds. Put on one zero, their energies agreed within 0.13 meV per atom in nine of ten, but about one magnetic run in fifty ended in another state."}, "notes": ["A learned potential took the relaxation's first steps, and DFT finished it. No distortion of lower symmetry was looked for, except any that an order of spins or orbitals brings, so the crystal may be unstable against one.", "The values with spin–orbit coupling rest on a further run, with no atom moved and the spins started along c. All the others leave it out.", "The hull is built from a list of measured and predicted phases of these elements, in the same method. Most of those were relaxed by a learned potential and then loosely by DFT, which in a few left the potential's cell as it was.", "In our tests the cohesive energies of 22 transition metals missed by 0.4 eV per atom on average, and a compound carries its elements' errors in proportion.", "The states at the Fermi level are averaged over about 0.1 eV.", "A label such as Ti1 counts that element's sites, in the structure's order.", "The formation energy is relative to ω-Ti (lower in r²SCAN than its usual form), fcc Ir and fcc Pd (ferromagnetic in r²SCAN, unlike the real metal; the moments lower that metal by about 10 meV per Pd atom).", "Our list of phases has no other structure of this formula, so none was compared.", "r²SCAN can give a metal moments that are too large, or that the real one lacks, and can choose the wrong order."], "caution": "Some of these results are doubtful; see the notes after them.", "values": {"formation_energy_eV_per_atom": -0.626, "energy_above_hull_meV_per_atom": 27, "cohesive_energy_eV_per_atom": 5.32, "band_gap_eV": 0.0, "states_at_fermi_level_per_eV_per_atom": 0.85, "unenhanced_sommerfeld_coefficient_mJ_per_K2_per_mol_of_atoms": 2.01, "density_g_per_cm3": 9.26, "volume_Å3_per_atom": 15.37, "magnetic_order": "antiferromagnetic", "kind_of_order_is_decided_in_this_method": false, "net_moment_μB_per_formula_unit": 0.0, "formation_energy_with_spin_orbit_eV_per_atom": -0.625, "band_gap_with_spin_orbit_eV": 0.0, "states_at_fermi_level_with_spin_orbit_per_eV_per_atom": 0.86, "dimensions_of_bonding": 3, "is_polar": false, "nearest_neighbours_Å": {"Ti–Ir": 2.68, "Ti–Pd": 2.77}, "neighbours": {"Ti1": "8 Pd at 2.78 Å and 4 Ti at 2.85 Å [cuboctahedron]", "Ti2": "8 Pd (4 at 2.77 and 4 at 2.78 Å) and 4 Ti at 2.85 Å [cuboctahedron]", "Ti3": "4 Ir at 2.68 Å, 4 Pd at 2.80 Å and 4 Ti at 2.85 Å [cuboctahedron]", "Ir": "8 Ti at 2.68 Å and 4 Ir at 2.85 Å [cuboctahedron]", "Pd1": "8 Ti (4 at 2.77 and 4 at 2.78 Å) and 4 Pd at 2.85 Å [cuboctahedron]", "Pd2": "8 Ti (4 at 2.78 and 4 at 2.80 Å) and 4 Pd at 2.85 Å [cuboctahedron]"}, "shortest_distances_of_other_pairs_Å": {"Ir–Pd": 3.71}, "lowest_mixture_of_other_formulas": [{"formula": "Ti2Pd3", "space_group": "Cmcm", "share_of_atoms": 0.625, "formation_energy_eV_per_atom": -0.616, "structure_is_from": "the Materials Project"}, {"formula": "Ti2Ir", "space_group": "I4/mmm", "share_of_atoms": 0.275, "formation_energy_eV_per_atom": -0.781, "structure_is_by_analogy": true}, {"formula": "Ti8IrPd3", "space_group": "P4/mmm", "share_of_atoms": 0.1, "formation_energy_eV_per_atom": -0.53, "structure_is_by_analogy": true}], "energy_above_that_mixture_meV_per_atom": 27}, "structure": {"cell": {"a": 2.853, "c": 18.879}, "sites": [["Ti", "1a", 0, 0, 0], ["Ti", "2g", 0, 0, 0.2021], ["Ti", "2g", 0, 0, 0.4063], ["Ir", "1d", 0.5, 0.5, 0.5], ["Pd", "2h", 0.5, 0.5, 0.1015], ["Pd", "2h", 0.5, 0.5, 0.3035]], "relaxed_in": "r²SCAN", "before_relaxation": {"source": "a calculated one from the Alexandria database", "space_group": "P4/mmm", "cell": {"a": 2.877, "c": 18.84}, "sites": [["Ti", "1a", 0, 0, 0], ["Ti", "2g", 0, 0, 0.2018], ["Ti", "2g", 0, 0, 0.4064], ["Ir", "1d", 0.5, 0.5, 0.5], ["Pd", "2h", 0.5, 0.5, 0.1016], ["Pd", "2h", 0.5, 0.5, 0.3031]]}}, "notes_on_the_results": {"notes": ["The magnetic order is undecided, since the lowest states are too close to rank with confidence."]}, "run_times": {"relaxation_and_ground_state": ["The learned potential PET-MAD, first guess at the structure, which DFT may not use (10 atoms): 10 s on 4 vCPUs (AMD EPYC).", "r²SCAN single point, 16 runs (10 atoms): from 7 s (64 k-points, spin-polarised) to 44 s (576 k-points, spin-polarised) on 4 vCPUs (AMD EPYC), summing to 5.2 min.", "r²SCAN single point, 14 runs (spin-polarised): from 15 s (20 atoms, 196 k-points, light settings) to 76 s (20 atoms, 200 k-points, light settings) on 16 vCPUs, summing to 6.8 min.", "r²SCAN relaxation (10 atoms, 242 k-points, spin-polarised, 6 steps): 16 s on 16 vCPUs (AMD EPYC).", "r²SCAN single point, 8 runs (20 atoms, spin-polarised, light settings): from 50 s (196 k-points) to 3.1 min (200 k-points) on 16 vCPUs, summing to 13 min.", "r²SCAN single point with band energies (20 atoms, 288 k-points, bands at 115 k-points, spin-polarised): 39 s on 16 vCPUs (AMD EPYC).", "r²SCAN single point with density of states (20 atoms, 98 k-points, 784-point k-mesh for the density of states, spin-polarised): 33 s on 16 vCPUs (AMD EPYC).", "r²SCAN+SOC single point with density of states (20 atoms, 98 k-points, 784-point k-mesh for the density of states): 2.1 min on 16 vCPUs (AMD EPYC).", "Together these used 6.5 vCPU-hours."]}}